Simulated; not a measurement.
{"formula": "Y5S6", "space_group": "C2/m", "property": "optical response and colour of a metal", "method": {"name": "r²SCAN", "program": "dft", "known_error": "In our tests on 21 metals, its reflectance near 633 nm missed the measured one by 4 percentage points in the median, but by 19 to 28 in copper, TiN and AuAl₂, and in an earlier test by 38 in VN."}, "notes": ["The spectrum is that of independent particles, without local fields or spin–orbit coupling. The free electrons' damping isn't calculated, but taken as 0.1 eV. The transitions between bands are smeared by 0.1 eV, and their lifetimes, which would smooth peaks and dips, are left out.", "A reflectance is a flat surface's at normal incidence, and the colour is that of its mirror reflection in daylight. They and ε are means over polarisations. The film is free-standing and has that mean ε, and the sunlight is AM1.5G. The sphere is far smaller than the wavelength, and a value for a range is a mean over photon energy. The dip is the lowest clear local minimum from 390 to 750 nm, and its place is only rough.", "The lowest plasmon is taken as the first energy at which ε₁ rises through zero with an ε₂ under 2, or under 5 if that zero is sharp. The strongest peak of energy loss can lie far higher."], "values": {"unscreened_plasma_energy_of_free_electrons_eV": 4.38, "least_unscreened_plasma_energy_over_polarisations_eV": 3.9, "polarisation_of_plasmon_and_onset": "in the direction in which the crystal conducts best", "lowest_plasmon_eV": 2.18, "interband_onset_eV": null, "width_of_clear_window_above_plasmon_eV": 1.17, "reflectance_percent": {"450 nm": 6, "550 nm": 10, "633 nm": 52, "650 nm": 57}, "permittivity_at_633_nm": {"ε1": -1.6, "ε2": 1.4}, "dip_in_reflectance": {"wavelength_nm": 510, "reflectance_percent": 4}, "interband_ε2": {"0.5 eV": 1.2, "0.75 eV": 11, "1 eV": 12, "1.25 eV": 5.2, "1.5 eV": 2.6, "2 eV": 1.1, "3 eV": 0.61, "5 eV": 4.7}, "plasmonic_quality_−ε1/ε2_at_633_nm": 1.1, "colour_CIELAB": {"L*": 50, "a*": 43, "b*": 34, "C*": 55}, "sunlight_absorbed_by_an_opaque_piece_percent": 48, "daylight_through_a_10_nm_film_percent": 89, "width_of_hyperbolic_range_eV": 0.0, "absorption_of_a_small_sphere_in_water_um2_per_um3": {"400 to 700 nm": 22, "700 to 1350 nm": 25}, "mean_interband_ε2_from_800_to_2500_nm": 7.4}, "structure": {"cell": {"a": 6.761, "b": 11.697, "c": 6.74, "beta": 109.44}, "sites": [["Y", "2a", 0, 0, 0], ["Y", "4g", 0, 0.3373, 0], ["Y", "4h", 0, 0.1664, 0.5], ["S", "4i", 0.2491, 0, 0.746], ["S", "8j", 0.2482, 0.1676, 0.2478]], "relaxed_in": "r²SCAN", "starting_structure": "a calculated one from the Alexandria database"}, "ground_state": {"method": "r²SCAN", "program": "dft", "energy_above_hull_meV_per_atom": 0, "magnetic_order": "none"}, "notes_on_the_results": {"notes": ["The free electrons' plasma energy is 4.38 eV (4.9 at 37° from c, 4.3 along b and 3.9 at 18° from a). The plasmon is given for light polarised in the direction in which the crystal conducts best. With the transitions between bands, the lowest plasmon lies at 2.18 eV, where that polarisation's ε₁ rises through zero and ε₂, with the free electrons' part, is 0.74.", "Up to 8 eV, the mean ε₂ of the transitions between bands has local peaks of 19 at 0.9 eV and 2.8 at 3.8 eV. For light polarised in the direction in which the crystal conducts best, the ε₂ of the transitions between bands is already over 1 at 0.3 eV, the lowest energy that is looked at, so no onset is given. But it falls under 1 higher up. Counting only energies below 5 eV, it stays there longest from 1.54 eV, and that stretch ends at 3.36 eV. It stays under 1 from the plasmon up to 3.36 eV, which is a clear window of 1.17 eV.", "At 633 nm, by axis, ε is −1.8 + 1.3i nearly perpendicular to the bc plane, −1.6 + 1.5i along b and −1.3 + 1.4i at 5° from c. Depending on the polarisation, the reflectance runs from 45 to 60%, a contrast of 15 points.", "Between 0.5 and 5 eV, a small sphere of it in water absorbs with its most prominent peak at 1.77 eV, where its cross-section for each volume is 113 μm² per μm³ and ε is −3.3 + 1.2i for the polarisation that absorbs most. The sphere's plasmon needs ε₁ near −3.5 and a small ε₂.", "From 0.70 eV to 0.77 eV, ε₁ is negative for one polarisation and positive for another, and that is the widest of several such stretches. But to count as hyperbolic it has to be larger in size than ε₂ in both, and no such range is 0.05 eV wide. Within that stretch it comes nearest at 0.72 eV, where ε is −41 + 8.3i at 37° from c and 2.8 + 22i at 18° from a."]}, "run_times": {"this_property": ["r²SCAN single point with independent-particle optics (11 atoms, 294 k-points, 143 bands, k·p interpolation between the k-points): 51 s on 16 vCPUs (AMD EPYC)."]}}